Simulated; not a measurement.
{"formula": "Co2Pd", "space_group": "I4/mmm", "property": "magnetic moments under pressure", "method": {"name": "r²SCAN, from cells of slightly less and more volume with the shape and atoms relaxed, at 0 K", "program": "dft", "known_error": "In our tests of r²SCAN on three strongly magnetic metals, the net moment's fall with pressure was within 12% of the measured one in two of them, but three times too small in YFe₂, and in 29 crystals whose d ln m/d ln V was 1 or more, another meta-GGA found no magnetic order in half, and typically differed by a factor of two in the rest."}, "notes": ["The remaining notes are on the crystal's structure and ground state.", "r²SCAN puts the magnetic metals Cr, Fe and Co too low in energy beside many of their compounds, so one that has been made can seem unstable, most of all where that element is among its competing phases.", "r²SCAN can give a metal moments that are too large, or that the real one lacks, and can choose the wrong order."], "caution": "The crystal's structure or ground state is in some doubt; see the notes after the results.", "values": {"log_moment_slope_with_log_volume": 0.34, "hydrostatic_bulk_modulus_GPa": 188}, "structure": {"cell": {"a": 2.617, "c": 10.802}, "sites": [["Co", "4e", 0, 0, 0.324], ["Pd", "2a", 0, 0, 0]], "relaxed_in": "r²SCAN", "starting_structure": "a calculated one from the Alexandria database"}, "ground_state": {"method": "r²SCAN", "program": "dft", "energy_above_hull_meV_per_atom": 64, "magnetic_order": "ferromagnetic"}, "notes_on_the_results": {"notes": ["With 2% less and more volume (steps of 0.02 in ln V), and the shape and atoms relaxed, in the same magnetic order, the pressure changes by +3.93 and −3.60 GPa, which is a bulk modulus of 188 GPa. Each 1% of volume changes a by 0.27% and c by 0.47%.", "The integral of the spin density's size, which is 1.59 μB per atom, changes by −0.75% when squeezed and by +0.63% when stretched, so d ln m/d ln V is 0.34. The net moment changes by −0.035 and +0.027 μB per formula unit.", "The remaining notes are on the crystal's structure and ground state.", "Learned potentials relaxed some other structures of this formula and put them higher, and DFT didn't calculate them, so one may still be lower."]}, "run_times": {"this_property": ["r²SCAN relaxation in a fixed cell, 7 runs (3 atoms, 6,561 k-points, spin-polarised): from 11 s (1 step) to 22 s (3 steps) on 16 vCPUs (AMD EPYC), summing to 2.0 min."]}}